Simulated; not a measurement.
{"title": "I* + H* → HI(g), at two bonded surface atoms (Si–I and Si–H) on otherwise H-covered Si(110)", "sort": "recombinative desorption", "process": "epitaxy on Si from the vapour, or its doping, pretreatment or contamination", "equation": "I* + H* → HI(g)", "surface": "H-covered Si(110): unreconstructed. Each dangling bond bears H, except at the reacting site. The site is two bonded surface atoms (Si and Si), of which the first bears I and the second H. In the equation, * marks a group on the surface.", "series": [{"series": "recombinative desorption, as the reaction changes (crystal: Si; face: (110); cover of the other sites: H; site: two bonded surface atoms)", "what_changes": "the reaction", "here": "I* + H* → HI(g), at two bonded surface atoms (Si–I and Si–H)"}, {"series": "recombinative desorption, as the face changes (reaction: I* + H* → HI(g); crystal: Si; cover of the other sites: H)", "what_changes": "the face", "here": "(110), at two bonded surface atoms (Si–I and Si–H)"}, {"series": "recombinative desorption, as the crystal changes (reaction: I* + H* → HI(g); face: (110); cover of the other sites: H; site: two bonded surface atoms)", "what_changes": "the crystal", "here": "Si, at two bonded surface atoms (Si–I and Si–H)"}, {"series": "recombinative desorption, as the site changes (reaction: I* + H* → HI(g); crystal: Si; face: (110); cover of the other sites: H)", "what_changes": "the site", "here": "at two bonded surface atoms (Si–I and Si–H)"}, {"series": "recombinative desorption, as the site's atoms change (reaction: I* + H* → HI(g); crystal: Si; face: (110); cover of the other sites: H; site: two bonded surface atoms)", "what_changes": "the site's atoms", "here": "at two bonded surface atoms (Si–I and Si–H)"}], "method": {"slab": "The slab has 5 atomic layers, and was built at the bulk's r²SCAN+rVV10 lattice constants. Its lowest layer is held, as is the underside's ending of H. The top's reconstruction and cover were chosen, and weren't tested against others. For this record DFT relaxed all but the 24 held atoms of the slab's 84 (Si₆₀H₂₃I), in a periodic cell of 11.53 by 10.87 Å at 90° (1.25 nm²) that is 27.5 Å high.", "dft": "Plane-wave PAW DFT in our DFT code, with a cutoff of 510 eV (around which the plane waves fade out), a 2×2 mesh of k-points shifted from Γ by 0.5 and 0.5 of a step, Gaussian smearing of 0.02 eV and a dipole correction. Each gas is one molecule in a box, at the same cutoff. Structures were converged on r²SCAN+rVV10's own forces, to 0.03 eV/Å unless a doubt says otherwise, by our optimiser, in which a learned potential only chooses the next point. Each energy is then a single point with a search for lower electronic states, magnetic ones included. The values in HSE06-D3(BJ), rev-vdW-DF2 and RPBE are such single points on r²SCAN+rVV10's structures, and not those methods' own minima or saddles. RPBE has no dispersion term, so can put a state that dispersion binds, as it does a large adsorbed molecule, far too high.", "search": "Paths were searched with the potential PET-MAD (PET-MAD-S 1.6, learned from r²SCAN without spin), with D3(BJ) added. From 3 choices of reacting atoms it relaxed 95 poses with the bonds half made, tried to climb from 3 of them to saddles, and drove the bonds from 10 other starts, and found 11 paths, repeats included. 3 of the lowest paths were then tried in DFT. The record gives one that runs downhill from the gas if there is one, and otherwise the lowest, preferring those without side reactions. Each saddle has a negative curvature in DFT, and was followed down on both sides. A lower path, or another reaction altogether, may exist.", "zero_point_terms": "They are harmonic, from the vibrations of 10 atoms at and around the reacting bonds, with all the others held. Each is for r²SCAN+rVV10's own states, and needn't suit a method whose value is between others.", "warnings": "The optimiser's points go through the program's interface for dynamics, which can warn of a trajectory's energy whenever the search jumps to an unrelated structure. A real change of electronic state at a given structure shows against its single point, and is then listed as a doubt."}, "known_errors": ["This sort of step missed our check against measurements. Against 6 measured barriers to the desorption of H₂ from Si, Ge and diamond, and of HCl and HBr from Ge, with zero-point terms added and the lowest of our mechanisms for each, r²SCAN+rVV10 was off by 0.33 eV on average (15% of their mean size), and too high in 4. On the same structures the error was 0.34 eV (15%) in HSE06-D3(BJ), 0.43 eV (19%) in rev-vdW-DF2, 0.49 eV (21%) in RPBE. Of 8 differences over 0.3 eV between those cases, r²SCAN+rVV10 had the right sign in 8, and was off by 0.63 eV (39%) on average. Most of the references rest on desorption peaks with an assumed prefactor, and are uncertain by about 15%. The largest misses, on diamond, are each for one mechanism. ", "In 94 random steps of this kind, a second search with two to four times the tries found a path more than 0.1 eV lower, or one with no barrier, in 6, where barriers averaged 1.0 eV. Six slower ones hadn't ended, and neither search can find a mechanism that wasn't among its routes.", "On our structures, mostly of non-metals, VASP's single points repeated 133 of r²SCAN+rVV10's barriers to 0.008 eV on average (1% of their mean size), and 159 reaction energies to 0.012 eV (1%). A finer k-mesh moved such values by under 0.01 eV on average (under 1%), and by 0.17 eV at most.", "Energies are electronic ones, extrapolated to no smearing, with no zero-point, thermal or entropy terms and no spin–orbit coupling. They hold for this slab and coverage, and the slab's size wasn't varied for this case."], "doubts": ["Some of these results are doubtful; see the notes after them."], "reacting_bonds": {"site_and_mechanism": "the two groups join and leave", "bonds_to_form": ["I83–H84"], "bonds_to_break": ["Si2–H84"], "pairs_that_the_search_drew_together": ["Si5–H84"], "bonds_free_to_break_or_stay": ["Si5–I83"]}, "outcome": "One saddle was found on the path. The path's largest rise is from the surface before the step to the products apart.", "values": [{"quantity": "barrier", "definition": "The energy of the saddle less that of the surface before the step.", "eV": {"r²SCAN+rVV10": 2.98, "HSE06-D3(BJ)": 2.96, "rev-vdW-DF2": 2.73, "RPBE": 2.6}, "agreement": "The slab's 3 methods with dispersion span 0.25 eV, or 8% of r²SCAN+rVV10's value.", "zero_point_term_to_add_eV": {"r²SCAN+rVV10": -0.12}}, {"quantity": "reverse barrier, with further reactions", "definition": "The energy of the saddle less that of the path's end. It isn't that of the equation as written, since other bonds have changed too (in the path's end, I83–H84 parted).", "eV": {"r²SCAN+rVV10": 0.36, "HSE06-D3(BJ)": 0.22, "rev-vdW-DF2": 0.21, "RPBE": 0.26}, "agreement": "The slab's 3 methods with dispersion span 0.15 eV, or 42% of r²SCAN+rVV10's value.", "zero_point_term_to_add_eV": {"r²SCAN+rVV10": -0.03}}, {"quantity": "largest rise", "definition": "Each method's own largest rise from one state to a later one, between the reactants and the products, among the states that it calculated. In r²SCAN+rVV10 it's from the surface before the step to the products apart.", "eV": {"r²SCAN+rVV10": 3.16, "HSE06-D3(BJ)": 3.29, "rev-vdW-DF2": 3.1, "RPBE": 2.6}, "agreement": "The slab's 3 methods with dispersion span 0.19 eV, or 6% of r²SCAN+rVV10's value.", "zero_point_term_to_add_eV": {"r²SCAN+rVV10": -0.1}}, {"quantity": "reaction energy", "definition": "The energy of the products apart less that of the surface before the step. It's negative where the step releases energy. The surface after is the lowest of 3 relaxed forms.", "eV": {"r²SCAN+rVV10": 3.16, "HSE06-D3(BJ)": 3.29, "rev-vdW-DF2": 3.1, "RPBE": 2.57}, "agreement": "The slab's 3 methods with dispersion agree on the sign, and span 0.19 eV, or 6% of r²SCAN+rVV10's value. RPBE, without dispersion, has the same sign as r²SCAN+rVV10.", "zero_point_term_to_add_eV": {"r²SCAN+rVV10": -0.1}}, {"quantity": "reaction energy before anything leaves, with further reactions", "definition": "The energy of the path's end less that of the surface before the step. It isn't that of the equation as written, since other bonds have changed too (in the path's end, I83–H84 parted).", "eV": {"r²SCAN+rVV10": 2.62, "HSE06-D3(BJ)": 2.74, "rev-vdW-DF2": 2.52, "RPBE": 2.34}, "agreement": "The slab's 3 methods with dispersion agree on the sign, and span 0.22 eV, or 8% of r²SCAN+rVV10's value. RPBE, without dispersion, has the same sign as r²SCAN+rVV10.", "zero_point_term_to_add_eV": {"r²SCAN+rVV10": -0.09}}, {"quantity": "desorption energy of what leaves, with further reactions", "definition": "The energy of the products apart less that of the path's end. It includes the surface's relaxation afterwards, and no barrier to it was searched for. It isn't that of the equation as written, since other bonds have changed too (in the path's end, I83–H84 parted).", "eV": {"r²SCAN+rVV10": 0.54, "HSE06-D3(BJ)": 0.55, "rev-vdW-DF2": 0.58, "RPBE": 0.23}, "agreement": "The slab's 3 methods with dispersion agree on the sign, and span 0.04 eV, or 7% of r²SCAN+rVV10's value. RPBE, without dispersion, has the same sign as r²SCAN+rVV10.", "zero_point_term_to_add_eV": {"r²SCAN+rVV10": -0.01}}], "rate_constants": {"about": "log₁₀ of rates in s⁻¹ over one saddle at one site, by harmonic transition-state theory. Each takes its method's energies, and r²SCAN+rVV10's quantum vibrations of the atoms that the zero-point terms cover, with those under 50 cm⁻¹ raised to that. The spread is that of the methods with dispersion. It isn't the whole error, since tunnelling, other paths, anharmonic motion and the other atoms' entropy are left out. None is given where a barrier is too low for the theory, or from a molecule that the method binds by under 3kT. They haven't been checked against measurements, and aren't rates of growth or etching.", "tables": [{"of": "From the surface before the step over the saddle. The products lie above this saddle, so the whole step can be far slower.", "rates": [{"celsius": 400, "log10_per_second": {"r²SCAN+rVV10": -7.5, "HSE06-D3(BJ)": -7.4, "rev-vdW-DF2": -5.6, "RPBE": -4.6}, "spread_in_decades": 1.9}, {"celsius": 600, "log10_per_second": {"r²SCAN+rVV10": -2.4, "HSE06-D3(BJ)": -2.3, "rev-vdW-DF2": -1.0, "RPBE": -0.2}, "spread_in_decades": 1.4}, {"celsius": 800, "log10_per_second": {"r²SCAN+rVV10": 0.7, "HSE06-D3(BJ)": 0.8, "rev-vdW-DF2": 1.9, "RPBE": 2.5}, "spread_in_decades": 1.2}, {"celsius": 1000, "log10_per_second": {"r²SCAN+rVV10": 2.9, "HSE06-D3(BJ)": 3.0, "rev-vdW-DF2": 3.9, "RPBE": 4.4}, "spread_in_decades": 1.0}]}]}, "states": {"about": "All of these are r²SCAN+rVV10's, unless a key names another method. An atom's number is its place in the cell, and a bonded neighbour is any atom within about 1.3 times the sum of the covalent radii, which at a saddle can be a mere contact. Energies count from the surface before the step, with any arriving gas far away. An imaginary wavenumber is from DFT's curvature along a direction that the optimiser's model gave, so its size is a lower limit. Stiff vibrations are the harmonic ones above 1300 cm⁻¹, of the atoms around the reacting bonds alone. Bader's charges are left out where their basins were doubtful, and on a slab with covalent bonds between like atoms, where their signs can mislead. Löwdin's are on another scale, and are too positive by the electrons that their orbitals miss, as their mean shows. Atoms' moments are Hirshfeld's. A slab's gap and edges are those of the whole thin slab at its k-points, surface states and underside included, so they aren't the material's own. Those points omit Γ, so they can overstate even the slab's gap, and serve only to compare states. Where a molecule has no bound empty level, its LUMO is a state of its box. The dipole is the whole cell's, and is positive where its positive end is on top.", "in_order": [{"state": "the surface before the step", "is": "a minimum", "energy_eV": 0.0, "lengths_Å": {"I83–H84": 3.94, "Si2–H84": 1.49, "Si5–H84": 3.14, "Si5–I83": 2.49}, "stiff_vibrations_per_cm": [2155, 2157, 2159], "bonded_neighbours_Å": {"Si2": "H84 1.49, Si5 2.34, Si14 2.34, Si4 2.35", "Si5": "Si2 2.34, Si3 2.34, Si17 2.36, I83 2.49", "I83": "Si5 2.49", "H84": "Si2 1.49"}, "loewdin_charges_e": {"Si2": 0.14, "Si5": 0.18, "I83": -0.11, "H84": -0.04, "mean of all atoms": 0.04}, "gap_eV": {"r²SCAN+rVV10": 2.06, "HSE06-D3(BJ)": 2.5}, "band_edges_from_the_vacuum_eV": {"r²SCAN+rVV10": {"highest_filled": -5.45, "lowest_empty": -3.39}, "HSE06-D3(BJ)": {"highest_filled": -5.69, "lowest_empty": -3.2}}, "dipole_e_Å": -0.11}, {"state": "the path's start", "is": "a minimum", "energy_eV": 0.0, "lengths_Å": {"I83–H84": 3.93, "Si2–H84": 1.49, "Si5–H84": 3.14, "Si5–I83": 2.49}}, {"state": "the saddle", "is": "a saddle", "energy_eV": 2.98, "lengths_Å": {"I83–H84": 1.66, "Si2–H84": 2.93, "Si5–H84": 2.26, "Si5–I83": 3.82}, "angles_deg": {"Si2–H84–I83": 157, "Si5–I83–H84": 15}, "imaginary_wavenumber_per_cm": 324, "stiff_vibrations_per_cm": [1756, 2147, 2163], "bonded_neighbours_Å": {"Si2": "Si5 2.26, Si4 2.35, Si14 2.36", "Si5": "Si2 2.26, Si17 2.31, Si3 2.33", "I83": "H84 1.66", "H84": "I83 1.66"}, "loewdin_charges_e": {"Si2": -0.08, "Si5": 0.11, "I83": -0.05, "H84": 0.06, "mean of all atoms": 0.04}, "moments_muB": {"cell": 0.0, "Si2": 0.26, "Si5": -0.2}, "gap_eV": {"r²SCAN+rVV10": 0.6, "HSE06-D3(BJ)": 0.94}, "dipole_e_Å": -0.16}, {"state": "the path's end", "is": "a minimum", "energy_eV": 2.62, "lengths_Å": {"I83–H84": 2.07, "Si2–H84": 3.2, "Si5–H84": 1.59, "Si5–I83": 3.61}, "stiff_vibrations_per_cm": [1346, 2163, 2163], "bonded_neighbours_Å": {"Si2": "Si5 2.31, Si4 2.32, Si14 2.33", "Si5": "H84 1.59, Si2 2.31, Si3 2.34, Si17 2.35", "I83": "H84 2.07", "H84": "Si5 1.59, I83 2.07"}, "loewdin_charges_e": {"Si2": 0.05, "Si5": 0.15, "I83": -0.19, "H84": -0.04, "mean of all atoms": 0.04}, "moments_muB": {"cell": 0.0, "I83": -0.56, "Si2": 0.53}, "gap_eV": {"r²SCAN+rVV10": 0.38, "HSE06-D3(BJ)": 0.7}, "dipole_e_Å": -0.42}, {"state": "the surface after the step", "is": "a minimum", "stiff_vibrations_per_cm": [2155, 2157], "bonded_neighbours_Å": {"Si2": "Si5 2.28, Si4 2.32, Si14 2.33", "Si5": "Si2 2.28, Si3 2.33, Si17 2.33"}, "loewdin_charges_e": {"Si2": 0.02, "Si5": 0.02, "mean of all atoms": 0.04}, "moments_muB": {"cell": 0.0, "Si2": 0.5, "Si5": -0.5}, "gap_eV": {"r²SCAN+rVV10": 1.19, "HSE06-D3(BJ)": 1.52}, "band_edges_from_the_vacuum_eV": {"r²SCAN+rVV10": {"highest_filled": -5.04, "lowest_empty": -3.84}, "HSE06-D3(BJ)": {"highest_filled": -5.22, "lowest_empty": -3.7}}, "dipole_e_Å": -0.02}, {"state": "the leaving gas", "is": "a molecule of HI", "lengths_Å": {"I83–H84": 1.61}, "stiff_vibrations_per_cm": [2318], "bonded_neighbours_Å": {"I83": "H84 1.61", "H84": "I83 1.61"}, "loewdin_charges_e": {"I83": -0.04, "H84": 0.11, "mean of all atoms": 0.04}, "homo_lumo_gap_eV": {"r²SCAN+rVV10": 5.62, "HSE06-D3(BJ)": 6.19}}]}, "structures": {"about": "Positions in Å of the reacting groups and the atoms that hold them, with the vacuum along +z. The slab is periodic in its plane, so two bonded atoms may be printed a cell apart. The minima and saddles are r²SCAN+rVV10's.", "the path's start": "Si2 3.82 1.33 14.86; Si3 7.71 1.33 14.86; Si4 1.92 2.71 14.88; Si5 5.77 2.63 14.85; Si14 3.84 -0.02 12.94; Si17 5.77 4.09 13.00; I83 5.76 3.75 17.08; H84 3.85 0.47 16.08", "the saddle": "Si2 3.76 1.27 14.99; Si3 7.67 1.33 14.82; Si4 1.92 2.72 14.86; Si5 5.65 2.43 14.50; Si14 3.87 -0.02 13.01; Si17 5.75 4.16 12.97; I83 5.90 3.79 18.06; H84 5.42 3.02 16.66", "the path's end": "Si2 3.84 1.42 14.77; Si3 7.70 1.35 14.88; Si4 1.91 2.72 14.89; Si5 5.78 2.67 14.82; Si14 3.85 -0.03 12.96; Si17 5.77 4.11 12.96; I83 5.80 4.11 18.13; H84 5.78 3.57 16.13"}, "notes_on_the_results": {"doubts": ["By the path's end, I83–H84 parted too. The equation doesn't show that, and the energies include it."]}, "run_times": ["relaxations with the learned potential PET-MAD and D3(BJ) (84 atoms): 26 s on 8 vCPUs (AMD EPYC).", "search for the step's paths with the learned potential PET-MAD and D3(BJ) (84 atoms): 1,317 s on 16 vCPUs (AMD EPYC).", "r²SCAN+rVV10 relaxation in our DFT code, with the learned potential PET-MAD choosing the steps, 4 runs (82 to 84 atoms): 54 to 269 s each on 16 vCPUs (AMD EPYC, Intel Xeon).", "r²SCAN+rVV10 single point in our DFT code, with a search for lower electronic states, 8 runs (82 to 84 atoms): 47 to 614 s each on 16 vCPUs (AMD EPYC, Intel Xeon).", "r²SCAN+rVV10 search for saddles and their ends in our DFT code, with the learned potential PET-MAD choosing the steps (84 atoms): 2,895 s on 16 vCPUs (AMD EPYC).", "r²SCAN+rVV10 relaxation of a molecule in our DFT code, with the learned potential PET-MAD choosing the steps (2 atoms): 45 s on 8 vCPUs (Intel Xeon).", "r²SCAN+rVV10 single point of a molecule in our DFT code, with a search for lower electronic states (2 atoms): 45 s on 8 vCPUs (Intel Xeon).", "rev-vdW-DF2 single point of a molecule in our DFT code, with a search for lower electronic states (2 atoms): 54 s on 8 vCPUs (Intel Xeon).", "RPBE single point of a molecule in our DFT code, with a search for lower electronic states (2 atoms): 15 s on 8 vCPUs (Intel Xeon).", "HSE06-D3(BJ) single point of a molecule in our DFT code, with a search for lower electronic states (2 atoms): 21 s on 8 vCPUs (Intel Xeon).", "rev-vdW-DF2 single point in our DFT code, with a search for lower electronic states (84 atoms): 38 s on 16 vCPUs (AMD EPYC).", "RPBE single point in our DFT code, with a search for lower electronic states (84 atoms): 29 s on 16 vCPUs (AMD EPYC).", "HSE06-D3(BJ) single point in our DFT code, with a search for lower electronic states (84 atoms): 17 s on one H100.", "rev-vdW-DF2 single points on 3 structures in our DFT code, with a search for lower electronic states (84 atoms): 249 s on 16 vCPUs (AMD EPYC).", "RPBE single points on 3 structures in our DFT code, with a search for lower electronic states (84 atoms): 204 s on 16 vCPUs (AMD EPYC).", "HSE06-D3(BJ) single points on 3 structures in our DFT code, with a search for lower electronic states (84 atoms): 53 s on one H100.", "r²SCAN+rVV10 force constants by finite differences in our DFT code, 4 runs (82 to 84 atoms): 851 to 8,581 s each on 16 vCPUs (AMD EPYC, Intel Xeon).", "r²SCAN+rVV10 force constants by finite differences in our DFT code (2 atoms): 109 s on 8 vCPUs (Intel Xeon)."]}